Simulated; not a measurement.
{"formula": "CaAl2Sn2", "space_group": "P-3m1", "property": "Bader charges", "method": {"name": "r²SCAN, with Bader's analysis of the density", "program": "our DFT code", "known_error": "In our tests on over 100 crystals, our DFT code's and VASP's mean charges of an element differed by 0.01 e in the median, and by about 0.3 e at most, in perchlorates, where our DFT code's match a calculation with all the electrons."}, "notes": ["A Bader charge is not an oxidation state: in a salt it's usually smaller, and in an alloy it also counts how the atoms share the space.", "Our own script averages the atoms' charges, and gives any maximum of the density on a bond between two like atoms of a non-metal or metalloid to those atoms.", "Electrons between the atoms, as in an electride, count as an atom's unless the density has a maximum there.", "The values leave out spin–orbit coupling."], "values": {"mean_charges_e": {"Ca": 1.4, "Al": 1.32, "Sn": -2.01}, "mean_basin_volumes_Å3": {"Ca": 15.4, "Al": 13.6, "Sn": 44.4}}, "structure": {"cell": {"a": 4.477, "c": 7.574}, "sites": [["Ca", "1a", 0, 0, 0], ["Al", "2d", "1/3", "2/3", 0.3729], ["Sn", "2d", "1/3", "2/3", 0.7453]], "relaxed_in": "r²SCAN", "starting_structure": "a calculated one from the Alexandria database"}, "ground_state": {"method": "r²SCAN", "program": "our DFT code", "energy_above_hull_meV_per_atom": 49, "magnetic_order": "none"}, "run_times": {"this_property": ["Our DFT code, r²SCAN single point with Bader charges (5 atoms, 847 k-points): 10 s on 4 vCPUs (AMD EPYC)."]}}